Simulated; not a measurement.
{"formula": "Mo3Si", "space_group": "Pm-3n", "property": "orbital make-up of the electronic states", "method": {"name": "r²SCAN, with Löwdin's projections of the states", "program": "our DFT code", "known_error": "In our tests on 61 crystals, our DFT code and VASP agreed within 0.05 eV on a centre and 1 point on a share nine times in ten, but another choice of orbitals often changes a share by 10 to 60% of itself, and typically moves a centre by 0.1 eV, or by 0.3 for an early metal's d and 0.7 for a metal's p."}, "notes": ["Our DFT code projects the states on free atoms' orbitals, made orthogonal by Löwdin's method, and our own script averages over energy, so counts and shares are approximate.", "A shell's centre is the mean energy of the middle 80% of its filled states, over all its element's atoms, and its marks are the means around their 10% and 90% points. Its count includes its share of the bonds, so a formally empty shell has one too.", "Energies are from the Fermi level, and states are counted down to −17 eV. A shell may have gaps between its marks, so its centre is a mean and needn't be a level. Weight in a distant band can pull a mark far out, and the centre too.", "Densities of states are of both spins, and are converged to about 5%, except beside narrow peaks and in dips. Those at the Fermi level are averaged over about 0.1 eV, so beside a steep edge they take in its tail.", "The rest of the states lies in shells that aren't named, such as most elements' outer s, or in no orbital, as between the atoms. Most metals' empty p shells aren't projected on, so their neighbours' counts and shares take in part of that weight."], "structure": {"cell": {"a": 4.885}, "sites": [["Mo", "6c", 0.25, 0, 0.5], ["Si", "2a", 0, 0, 0]], "relaxed_in": "r²SCAN", "starting_structure": "a measured one from the Crystallography Open Database"}, "values": {"filled_shells": {"Mo 4d": {"electrons_per_atom": 5.3, "centre_eV": -3.17, "lower_mark_eV": -5.7, "upper_mark_eV": -1.1}, "Si 3p": {"electrons_per_atom": 2.8, "centre_eV": -4.45, "lower_mark_eV": -6.1, "upper_mark_eV": -1.7}}, "states_at_the_fermi_level_per_eV_per_atom": 0.44, "mean_states_per_eV_per_atom_in_ranges_from_the_fermi_level": {"−1.5 to 0 eV": 0.45, "−0.3 to 0 eV": 0.45, "0 to 0.3 eV": 0.45, "0 to 1.5 eV": 0.67}, "shares_at_the_fermi_level_percent": {"Mo 4d": 87, "Si 3p": 6, "the rest": 6}, "states_at_the_fermi_level_per_eV_per_atom_of_its_element": {"Mo 4d": 0.51, "Si 3p": 0.11}}, "ground_state": {"method": "r²SCAN", "program": "our DFT code", "energy_above_hull_meV_per_atom": 0, "magnetic_order": "none"}, "notes_on_the_results": {"notes": ["Within 1.5 eV of the Fermi level the density of states, per eV and atom and averaged over about 0.1 eV, is highest (1.39) at the lower end of that range. Within 1.5 eV of the Fermi level it is lowest (0.24) at −1.10 eV."]}, "run_times": {"this_property": ["Our DFT code, r²SCAN single point with density of states (8 atoms, 7×7×7 k-mesh, 14×14×14 k-mesh for the density of states): 8 s on 4 vCPUs (AMD EPYC)."]}}